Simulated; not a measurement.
{"formula": "La8RuAg2C", "space_group": "P-1", "property": "Bader charges", "method": {"name": "r²SCAN, with Bader's analysis of the density", "program": "our DFT code", "known_error": "In our tests on over 100 crystals, our DFT code's and VASP's mean charges of an element differed by 0.01 e in the median, and by about 0.3 e at most, in perchlorates, where our DFT code's match a calculation with all the electrons."}, "notes": ["Sites are numbered by element in the order of the structure's list, and are given only where an element's atoms differ by 0.05 e or more.", "A Bader charge is not an oxidation state: in a salt it's usually smaller, and in an alloy it also counts how the atoms share the space.", "Our own script averages the atoms' charges, and gives any maximum of the density on a bond between two like atoms of a non-metal or metalloid to those atoms.", "Electrons between the atoms, as in an electride, count as an atom's unless the density has a maximum there.", "The remaining notes are on the crystal's structure and ground state.", "r²SCAN can give a metal moments that are too large, or that the real one lacks, and can choose the wrong order."], "structure": {"cell": {"a": 6.918, "b": 7.432, "c": 7.843, "alpha": 105.42, "beta": 106.38, "gamma": 92.46}, "sites": [["La", "2i", 0.1748, 0.6926, 0.4704], ["La", "2i", 0.1809, 0.6624, 0.9575], ["La", "2i", 0.253, 0.1491, 0.8375], ["La", "2i", 0.2523, 0.1518, 0.3603], ["Ru", "1a", 0, 0, 0], ["Ag", "2i", 0.4994, 0.4999, 0.259], ["C", "1b", 0, 0, 0.5]], "relaxed_in": "r²SCAN", "starting_structure": "a calculated one from the Alexandria database"}, "values": {"mean_charges_e": {"La": 0.84, "Ru": -1.85, "Ag": -1.46, "C": -1.99}, "charges_of_unlike_sites_e": {"La1": 0.72, "La2": 0.67, "La3": 0.99, "La4": 0.99}, "mean_basin_volumes_Å3": {"La": 31.2, "Ru": 30.4, "Ag": 35.8, "C": 18.5}}, "ground_state": {"method": "r²SCAN", "program": "our DFT code", "energy_above_hull_meV_per_atom": 53, "magnetic_order": "ferromagnetic", "kind_of_order_is_decided_in_this_method": false}, "run_times": {"this_property": ["Our DFT code, r²SCAN single point with Bader charges, 2 runs (12 atoms, 245 k-points, spin-polarised): 2.8 to 4.5 min each on 16 vCPUs."]}}